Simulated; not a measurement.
{"formula": "Ca4IrGa3", "space_group": "Pmm2", "property": "electric field gradients and quadrupole couplings", "method": {"name": "r²SCAN", "program": "dft", "known_error": "These runs use's own PAW data, which differ from the ground state's."}, "notes": ["The gradients are for atoms at rest. Vzz is the tensor's principal value of largest size. A coupling is the size of eQVzz/h, for the isotope's tabulated quadrupole moment Q (Stone, IAEA, INDC(NDS)-0833, 2021). A site's number counts its element's sites in the structure's order.", "Spin–orbit coupling is left out, which can move the gradients at and beside Ir. In our tests it moved some heavy elements' by next to nothing, and Bi's in Bi₂Se₃ by over half."], "caution": "Some of these results are doubtful; see the notes after them.", "values": {"sites": {"Ca1": {"Vzz_1e21_V_per_m2": 1.03, "asymmetry": 0.68, "isotope": "43Ca", "quadrupole_coupling_size_MHz": 1.02, "highest_NQR_line_MHz": 0.207}, "Ca2": {"Vzz_1e21_V_per_m2": -0.47, "asymmetry": 0.63, "isotope": "43Ca", "quadrupole_coupling_size_MHz": 0.463, "highest_NQR_line_MHz": 0.095}, "Ca3": {"Vzz_1e21_V_per_m2": 1.97, "asymmetry": 0.04, "isotope": "43Ca", "quadrupole_coupling_size_MHz": 1.94, "highest_NQR_line_MHz": 0.415}, "Ca4": {"Vzz_1e21_V_per_m2": -1.63, "asymmetry": 0.36, "isotope": "43Ca", "quadrupole_coupling_size_MHz": 1.61, "highest_NQR_line_MHz": 0.34}, "Ir": {"Vzz_1e21_V_per_m2": -16.1, "asymmetry": 0.87, "Vzz_axis": "along b", "isotope": "191Ir", "quadrupole_coupling_size_MHz": 317, "highest_NQR_line_MHz": 178}, "Ga1": {"Vzz_1e21_V_per_m2": 10.7, "asymmetry": 0.47, "isotope": "69Ga", "quadrupole_coupling_size_MHz": 44.0, "highest_NQR_line_MHz": 22.8}, "Ga2": {"Vzz_1e21_V_per_m2": 5.07, "asymmetry": 0.74, "isotope": "69Ga", "quadrupole_coupling_size_MHz": 21.0, "highest_NQR_line_MHz": 11.4}, "Ga3": {"Vzz_1e21_V_per_m2": 5.2, "asymmetry": 0.47, "isotope": "69Ga", "quadrupole_coupling_size_MHz": 21.5, "highest_NQR_line_MHz": 11.1}}}, "structure": {"cell": {"a": 4.306, "b": 4.272, "c": 10.95}, "sites": [["Ca", "1a", 0, 0, 0], ["Ca", "1b", 0, 0.5, 0.2996], ["Ca", "1c", 0.5, 0, 0.5254], ["Ca", "1d", 0.5, 0.5, 0.7992], ["Ir", "1a", 0, 0, 0.7116], ["Ga", "1b", 0, 0.5, 0.6012], ["Ga", "1c", 0.5, 0, 0.222], ["Ga", "1d", 0.5, 0.5, 0.0899]], "relaxed_in": "r²SCAN", "starting_structure": "a calculated one from the Alexandria database"}, "ground_state": {"method": "r²SCAN", "program": "dft", "energy_above_hull_meV_per_atom": 37, "magnetic_order": "none"}, "notes_on_the_results": {"notes": ["By Löwdin's projections in the DFT code, Ir's d orbitals hold 8.31 electrons, and dxy + dx²−y² − (dxz + dyz)/2 − dz² is +0.19, with z along the axis of Vzz. These counts move charge from anions to cations, so they compare only between sites with like neighbours, and to about 0.03 electron. A positive imbalance makes Vzz more positive, but uneven p orbitals, which aren't counted, often outweigh it.", "The gradient at Ir is less sure than the known error says.", "At Ca1, Ca2, Ca3, Ca4, Ga1, Ga2 and Ga3, a coarser mesh of k-points may change the gradient by up to a quarter, or by 0.04 × 10²¹ V/m² where it is small.", "Where the asymmetry is near 1, Vzz's sign and axis say little."]}, "run_times": {"this_property": ["r²SCAN single point with electric field gradients (8 atoms, 1,960 k-points): 3.3 min on 4 vCPUs (Intel Xeon).", "r²SCAN single point with electric field gradients on a coarser k-mesh as a check (8 atoms, 968 k-points): 1.8 min on 4 vCPUs (Intel Xeon).", "r²SCAN single point (8 atoms, 432 k-points): 40 s on 4 vCPUs (AMD EPYC).", "Together these used 23 vCPU-minutes."]}}